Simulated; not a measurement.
{"formula": "Nd3Rh4Ge13", "space_group": "Pm-3n", "property": "Bader charges", "method": {"name": "r²SCAN, with Bader's analysis of the density", "program": "our DFT code", "known_error": "In our tests on ten compounds of lanthanides with 4f in the core, our DFT code's charge on the lanthanide was 0.03 to 0.08 e higher than VASP's, and no other element's differed by more."}, "notes": ["Sites are numbered by element in the order of the structure's list, and are given only where an element's atoms differ by 0.05 e or more.", "A Bader charge is not an oxidation state: in a salt it's usually smaller, and in an alloy it also counts how the atoms share the space.", "Our own script averages the atoms' charges, and gives any maximum of the density on a bond between two like atoms of a non-metal or metalloid to those atoms.", "Electrons between the atoms, as in an electride, count as an atom's unless the density has a maximum there.", "The remaining notes are on the crystal's structure and ground state.", "Nd is calculated as trivalent, with its 4f electrons held in the core, so their moment and levels are left out. Its PAW file is pslibrary's, regenerated with an added f projector that was set by agreement with VASP."], "structure": {"cell": {"a": 9.069}, "sites": [["Nd", "6c", 0.25, 0, 0.5], ["Rh", "8e", 0.25, 0.25, 0.25], ["Ge", "2a", 0, 0, 0], ["Ge", "24k", 0, 0.146, 0.3018]], "relaxed_in": "r²SCAN", "starting_structure": "a calculated one from the Materials Project"}, "values": {"mean_charges_e": {"Nd": 1.57, "Rh": -0.81, "Ge": -0.11}, "charges_of_unlike_sites_e": {"Ge1": -0.17, "Ge2": -0.11}, "mean_basin_volumes_Å3": {"Nd": 18.6, "Rh": 18.1, "Ge": 18.8}}, "ground_state": {"method": "r²SCAN", "program": "our DFT code", "energy_above_hull_meV_per_atom": 96, "magnetic_order_without_4f_moments": "none"}, "run_times": {"this_property": ["Our DFT code, r²SCAN single point with Bader charges (40 atoms, 128 k-points): 55 s on 16 vCPUs (Intel Xeon)."]}}